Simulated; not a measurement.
{"formula": "ScMn2Si2", "space_group": "I4/mmm", "property": "phonon-limited electrical resistivity", "method": {"name": "Harmonic phonons and their coupling to each spin's electrons by linear response in PBEsol, without spin–orbit coupling, and then the Boltzmann equation with the spins held in the ground state's order, whose result our own script scales to the converged plasma energies", "program": "dft", "known_error": "It leaves out magnons and disorder of the spins, and in our tests it gave 0.24 to 0.79 times the measured resistivities of seven magnets that are ordered at 300 K, and Fe's current a polarisation of 21%, against 77% measured in a film (arXiv:2412.20531)."}, "notes": ["The mesh of phonons stands for a supercell 11 Å wide.", "The resistivity that is given without an axis is the inverse of the conductivity's mean over directions, any mean free path is a mean too, and each plasma energy a root mean square.", "Magnons and disorder of the spins are left out. They add to the resistivity and mix the two spins' currents, the more so the nearer the ordering temperature is, which isn't calculated here.", "A magnet's phonons are interpolated plainly, with no correction from the mesh for the Fermi surface, which can put λ a fifth or more off.", "These numbers are for spins that are held in order, which can itself make directions differ. If the real crystal orders only below 300 K, or not at all, then at 300 K its current isn't polarised, and any disordered moments may scatter more than the phonons do.", "It's in PBEsol since we don't run r²SCAN's linear response on magnets.", "The remaining notes are on the crystal's structure and ground state.", "r²SCAN can give a metal moments that are too large, or that the real one lacks, and can choose the wrong order."], "caution": "Some of these results are doubtful; see the notes after them.", "values": {"resistivity_300K_microohm_cm": 31, "resistivity_by_axis_300K_microohm_cm": {"a": 30, "c": 32}, "current_weighted_mean_free_path_300K_nm": 6.8, "size_of_the_currents_spin_polarisation_percent": 0, "carriers_by_spin": {"each": {"plasma_energy_eV": 2.1, "states_at_fermi_level_per_eV_per_atom": 0.22, "electron_phonon_coupling_lambda": 0.24, "transport_electron_phonon_coupling": 0.25}}}, "structure": {"cell": {"a": 3.761, "c": 10.376}, "sites": [["Sc", "2a", 0, 0, 0], ["Mn", "4d", 0, 0.5, 0.25], ["Si", "4e", 0, 0, 0.387]], "relaxed_in": "r²SCAN", "starting_structure": "a calculated one from the Open Quantum Materials Database"}, "ground_state": {"method": "r²SCAN", "program": "dft", "energy_above_hull_meV_per_atom": 0, "magnetic_order": "antiferromagnetic"}, "notes_on_the_results": {"notes": ["The values aren't for the structure given, but for the one to which it relaxes again in PBEsol, where its volume is 3.7% smaller. The moments within its atoms' spheres are 25% below the ground state's.", "The two spins conduct alike along every direction, so the current isn't polarised.", "Any mean free path isn't scaled to the converged plasma energies, and its convergence wasn't checked. With an eighth of the points on the mesh for the Fermi surface, the resistivity differs by up to 1%. For any spin that carries much of the current, the full mesh's density of states is within 3% of the converged one. The phonons' own mesh wasn't refined. At q = (0.5, 0, 0), q = (0.5, 0, 0.5), q = (0.5, 0.5, 0) and q = (0.5, 0.5, 0.5) in the reciprocal axes of the cell that is given, where a distortion would double the magnetic cell, the phonons are merely interpolated, so an instability there could be missed."]}, "run_times": {"this_property": ["PBEsol single point, 2 runs (10 atoms, spin-polarised): 9 s (72 k-points) and 24 s (600 k-points) on 4 vCPUs (Intel Xeon).", "PBEsol relaxation (10 atoms, 256 k-points, spin-polarised, 6 steps): 5 s on 16 vCPUs (AMD EPYC).", "PBEsol DFPT electron–phonon coupling with its ground state and Boltzmann resistivity (10 atoms, 486 k-points, 18-point q-mesh, 9,216-point fine k- and q-mesh, spin-polarised): 31 min on 60 vCPUs (Intel Xeon).", "Together these used 31 vCPU-hours."]}}